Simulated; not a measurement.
{"formula": "ZnAmCl4", "space_group": "I4_1/a", "property": "magnetic ground state among collinear orders", "method": {"name": "r²SCAN+rVV10", "program": "dft", "known_error": "On compounds of Ce, Yb and the actinides in our tests, it told rightly whether a magnet has a net moment or is an antiferromagnet in 29 of 41, and gave moments to 30 of 43 that have no magnetic order."}, "notes": ["The moments are spins alone, and a site's is that within a sphere whose radius is about 0.4 of its atom's shortest bond.", "The values with spin–orbit coupling rest on a further run, with no atom moved and the spins started along c. All the others leave it out.", "Nearly all the compounds of Am from which the hull is built are copies of like elements' compounds, so a missing competing phase is likelier than usual.", "In our tests against measurement, r²SCAN bound trivalent americium too weakly, by about 0.8 eV for each Am atom, and tetravalent by 0.4. So it can make americium divalent where it really isn't.", "r²SCAN puts the filled 5f levels of americium too high and the empty ones too low, so the real gap may be much wider than r²SCAN's, as it was by 1.5 to 2 eV in our tests of three dioxides.", "With spin–orbit coupling a gap in r²SCAN+rVV10 is usually too narrow, so it needn't be nearer the real one than the gap without."], "caution": "Some of these results are doubtful; see the notes after them.", "values": {"magnetic_order": "antiferromagnetic", "kind_of_order_is_decided_in_this_method": false, "net_moment_μB_per_formula_unit": 0.0, "site_moments_μB": {"Am": [6.58, -6.58]}, "with_spin_orbit": {"sizes_of_spin_moments_μB": {"Am": 6.41}}, "without_it_on_the_same_k_points": {"sizes_of_spin_moments_μB": {"Am": 6.58}}, "list_of_orders": [{"order": "the ground state's order (spins opposed in all of the Am–Am pairs at 4.78 Å and none at 6.44 Å)", "energy_meV_per_magnetic_atom": -0.1}, {"order": "parallel spins", "energy_meV_per_magnetic_atom": 0}, {"order": "spins opposed in 3/4 of the Am–Am pairs at 4.78 Å and half at 6.44 Å", "energy_meV_per_magnetic_atom": 0.1}, {"order": "spins opposed in half of the Am–Am pairs at 4.78 Å and all at 6.44 Å", "energy_meV_per_magnetic_atom": 0.1}]}, "structure": {"origin_choice": 2, "cell": {"a": 6.443, "c": 14.106}, "sites": [["Zn", "4a", 0, 0.25, 0.125], ["Am", "4b", 0, 0.25, 0.625], ["Cl", "16f", 0.1593, 0.0095, 0.7924]], "relaxed_in": "r²SCAN+rVV10", "starting_structure": "a guess, made by putting other elements into another crystal's structure, with its cell estimated from like compounds, by learned potentials and a fit to DFT's volumes"}, "ground_state": {"method": "r²SCAN+rVV10", "program": "dft", "energy_above_hull_meV_per_atom": 22}, "notes_on_the_results": {"notes": ["By their coarse meshes of k-points, the list's energies can be several meV off.", "The lowest orders that were compared lie within 1 meV per magnetic atom of each other, so in this method the crystal would order only below about 10 K, if at all, unless other pairs of spins couple more strongly.", "The magnetic order is undecided, since the lowest states are too close to rank with confidence. One of them has a net moment of 7.0 μB per formula unit, and the values are for another. Spins are opposed in all of the Am–Am pairs at 4.78 Å and in none at 6.44 Å. The spins form alternating (001) layers, 3.5 Å apart.", "This is the lowest state found from six collinear starts. The list's distances and energies, per Am, are from rougher runs with fewer k-points, on the structure relaxed from parallel spins. With the full k-points, and relaxed only where that promised a gain, this state lies 0.1 meV per Am below parallel spins. Relaxing this order promised next to no gain, so its structure is the one to which the parallel start relaxed. The gap depends on the order: in r²SCAN+rVV10 and on the same k-points, another state, with a net moment of 7.0 μB per formula unit, has a gap that is 0.15 eV narrower. The list leaves out further states, from +0.3 up."]}}